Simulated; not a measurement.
{"formula": "CsNbBr3Cl3", "space_group": "R3m", "property": "electric field gradients and quadrupole couplings", "method": {"name": "r²SCAN+rVV10", "program": "dft", "known_error": "In our tests on 74 crystals, 83 quadrupole couplings of various elements lay typically 10% from the measured ones, and within 25% four times in five, though small ones can be far off."}, "notes": ["The gradients are for atoms at rest. Vzz is the tensor's principal value of largest size. A coupling is the size of eQVzz/h, for the isotope's tabulated quadrupole moment Q (Stone, IAEA, INDC(NDS)-0833, 2021).", "The remaining notes are on the crystal's structure and ground state.", "The gap of a halide in r²SCAN+rVV10 is typically 25 to 35% too narrow, by our tests."], "values": {"sites": {"Cs": {"Vzz_1e21_V_per_m2": -0.92, "asymmetry": 0.0, "isotope": "133Cs", "quadrupole_coupling_size_MHz": 0.076, "highest_NQR_line_MHz": 0.016}, "Nb": {"Vzz_1e21_V_per_m2": -0.112, "asymmetry": 0.0, "isotope": "93Nb", "quadrupole_coupling_size_MHz": 0.87, "highest_NQR_line_MHz": 0.145}, "Br": {"Vzz_1e21_V_per_m2": 17.6, "asymmetry": 0.31, "isotope": "79Br", "quadrupole_coupling_size_MHz": 132, "highest_NQR_line_MHz": 66.9}, "Cl": {"Vzz_1e21_V_per_m2": 7.67, "asymmetry": 0.35, "Vzz_axis": "towards a neighbouring Nb", "isotope": "35Cl", "quadrupole_coupling_size_MHz": 15.2, "highest_NQR_line_MHz": 7.73}}}, "structure": {"cell": {"a": 7.293, "c": 18.195}, "sites": [["Cs", "3a", 0, 0, 0], ["Nb", "3a", 0, 0, 0.2491], ["Br", "9b", 0.1706, 0.8294, 0.8348], ["Cl", "9b", 0.1534, 0.8466, 0.3239]], "relaxed_in": "r²SCAN+rVV10", "starting_structure": "a calculated one, made by putting other elements into a structure from the Materials Project or the Crystallography Open Database and relaxing it with the learned potential PET-OMat"}, "ground_state": {"method": "r²SCAN+rVV10", "program": "dft", "energy_above_hull_meV_per_atom": 37, "magnetic_order": "none"}, "notes_on_the_results": {"notes": ["By Löwdin's projections, Cl's p orbital along the axis of Vzz holds 1.70 electrons, and the two across it 1.81 each on average. These counts move charge from anions to cations, so they compare only between sites with like neighbours, and to about 0.03 electron. In our tests an imbalance of under 0.2 electron followed the gradient poorly."]}, "run_times": {"this_property": ["r²SCAN+rVV10 single point with electric field gradients (8 atoms, 5×5×5 k-mesh): 25 s on 4 vCPUs (Intel Xeon).", "r²SCAN+rVV10 single point (8 atoms, 5×5×5 k-mesh): 39 s on 4 vCPUs (Intel Xeon).", "Together these used 4.3 vCPU-minutes."]}}